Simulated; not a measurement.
{"formula": "CaCeAg2Br8", "space_group": "P2/m", "property": "spin–orbit splittings at the band edges", "method": {"name": "r²SCAN with spin–orbit coupling", "program": "our DFT code", "known_error": "In our tests on 11 semiconductors with no atom heavier than tellurium, r²SCAN's split-off energies were typically 5% under the measured ones (in Carrier and Wei, arXiv:cond-mat/0403409), while its gaps are usually too narrow, and its spin splittings have had only one test against measurement (Sakano et al., arXiv:1205.3005)."}, "notes": ["The bands, and so the gap, were made self-consistent with spin–orbit coupling, with no atom moved.", "The crystal has an inversion, which with time reversal keeps every level twofold, so no band's spins are split.", "Coordinates of k are in the reciprocal axes of the conventional cell.", "The remaining notes are on the crystal's structure and ground state.", "r²SCAN leaves the 4f electron of trivalent Ce at the Fermi level, which can make an insulator a metal. A partly filled 4f shell has several states in r²SCAN, and a calculation can end in one that is up to 0.1 eV per atom above the lowest.", "r²SCAN+rVV10 puts Cu's and Ag's filled d levels too high, so such a compound's gap is typically 1 to 2 eV too narrow, and can close."], "caution": "Some of these results are doubtful; see the notes after them.", "values": {"r²SCAN_gap_without_the_coupling_eV": 0.31, "r²SCAN_gap_with_the_coupling_eV": 0.24, "valence_top_at": "zone-boundary point k = (0, 0, 0.5)", "conduction_bottom_at": "zone-boundary point k = (0, 0.5, 0)", "valence_spin_splitting_meV": 0, "valence_spin_splitting_coefficient_α_eV_Å": 0, "conduction_spin_splitting_meV": 0, "conduction_spin_splitting_coefficient_α_eV_Å": 0}, "structure": {"cell": {"a": 6.441, "b": 8.4, "c": 6.803, "beta": 92.86}, "sites": [["Ag", "2i", 0, 0.2418, 0], ["Ca", "1g", 0.5, 0, 0.5], ["Ce", "1h", 0.5, 0.5, 0.5], ["Br", "2m", 0.2431, 0, 0.1546], ["Br", "2n", 0.239, 0.5, 0.1598], ["Br", "4o", 0.2565, 0.2589, 0.6569]], "relaxed_in": "r²SCAN+rVV10", "starting_structure": "a calculated one from the Alexandria database"}, "ground_state": {"method": "r²SCAN+rVV10", "program": "our DFT code", "energy_above_hull_meV_per_atom": 37, "magnetic_order": "none"}, "repeats": [{"of": "a study of the band edges with spin–orbit coupling", "report": ["VASP calculated the crystal again in r²SCAN with spin–orbit coupling, self-consistently and with no atom moved. VASP's levels were taken at the k-points of our DFT code's edges. The bands without the coupling are our DFT code's.", "Band gap with the coupling: 0.22 eV, indirect, from the zone-boundary point k = (0, 0, 0.5) to the zone-boundary point k = (0, 0.5, 0). At the valence edge's k-point the direct gap is only 4.4 meV wider. Here k is in the reciprocal axes of the conventional cell.", "Without the coupling, the conduction edge at the zone-boundary point k = (0.5, 0, 0) has three levels within 187 meV. With it, the second pair of levels there lies 176 meV higher than the first, and the third 269 meV higher. The closest fit to one threefold level has a split-off energy of 145 meV. That doesn't count as a value, since they may be unrelated f levels of Ce.", "Without the coupling, the valence edge isn't a threefold level that lies clear of the other bands, so it gets no split-off energy.", "The crystal has an inversion, which with time reversal keeps every level twofold, so no band's spins are split."]}], "notes_on_the_results": {"notes": ["In so narrow a gap the coupling may have inverted the bands, which this calculation doesn't check.", "Without the coupling, the conduction edge at the zone-boundary point k = (0.5, 0, 0) has three levels within 187 meV. With it, the second pair of levels there lies 161 meV higher than the first, and the third 253 meV higher. The closest fit to one threefold level has a split-off energy of 142 meV. That doesn't count as a value, since they may be unrelated f levels of Ce.", "Without the coupling, the valence edge isn't a threefold level that lies clear of the other bands, so it gets no split-off energy.", "The remaining notes are on the crystal's structure and ground state.", "Its Ce comes out tetravalent, with no moment, which is doubtful in a compound without N, O, F or Cl: in our tests Ce was trivalent in all 30 such compounds that had a gap and a measured structure, though most of their formulas ask for that. So the real crystal, if it exists, may have moments on Ce, and then a narrower gap or none, whatever the method's usual error."]}, "run_times": {"this_property": ["Our DFT code, r²SCAN single point, 2 runs (12 atoms): 28 s (36 k-points) and 53 s (96 k-points) on 4 vCPUs (Intel Xeon).", "Our DFT code, r²SCAN single point with band energies (12 atoms, 72 k-points, bands at 127 k-points): 10 s on 16 vCPUs (Intel Xeon).", "Our DFT code, r²SCAN single point with band energies (12 atoms, 72 k-points, bands at 20 k-points): 48 s on 4 vCPUs (Intel Xeon).", "Our DFT code, r²SCAN+SOC single point with band energies (12 atoms, 48 k-points, with a search for the band edges over many further k-points): 22 s on 16 vCPUs (Intel Xeon).", "Together these used 17 vCPU-minutes."]}}